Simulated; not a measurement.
{"formula": "LaNi2Ir", "space_group": "R-3m", "property": "optical response and colour of a metal", "method": {"name": "r²SCAN", "program": "dft", "known_error": "In our tests on 21 metals, its reflectance near 633 nm missed the measured one by 4 percentage points in the median, but by 19 to 28 in copper, TiN and AuAl₂, and in an earlier test by 38 in VN."}, "notes": ["The spectrum is that of independent particles, without local fields or spin–orbit coupling. The free electrons' damping isn't calculated, but taken as 0.1 eV. The transitions between bands are smeared by 0.1 eV, and their lifetimes, which would smooth peaks and dips, are left out.", "A reflectance is a flat surface's at normal incidence, and the colour is that of its mirror reflection in daylight. They and ε are means over polarisations. The film is free-standing and has that mean ε, and the sunlight is AM1.5G. The sphere is far smaller than the wavelength, and a value for a range is a mean over photon energy. The dip is the lowest clear local minimum from 390 to 750 nm, and its place is only rough.", "r²SCAN misplaces the f levels of La, so the transitions from or to them are unreliable.", "The lowest plasmon is taken as the first energy at which ε₁ rises through zero with an ε₂ under 2, or under 5 if that zero is sharp. The strongest peak of energy loss can lie far higher. Over 8 eV ε₁ often grazes zero, so the plasmon can be many eV wide, and another zero could have counted. Its energy hasn't been tested against measurement."], "structure": {"cell": {"a": 4.217, "c": 14.286}, "sites": [["La", "3a", 0, 0, 0], ["Ni", "6c", 0, 0, 0.1878], ["Ir", "3b", 0, 0, 0.5]], "relaxed_in": "r²SCAN", "starting_structure": "a calculated one from the Alexandria database"}, "values": {"unscreened_plasma_energy_of_free_electrons_eV": 3.22, "least_unscreened_plasma_energy_over_polarisations_eV": 2.29, "polarisation_of_plasmon_and_onset": "across c", "lowest_plasmon_eV": 9.0, "interband_onset_eV": null, "reflectance_percent": {"450 nm": 52, "550 nm": 55, "633 nm": 60, "650 nm": 61}, "permittivity_at_633_nm": {"ε1": -3.1, "ε2": 23}, "dip_in_reflectance": {"wavelength_nm": 390, "reflectance_percent": 51}, "interband_ε2": {"0.5 eV": 41, "0.75 eV": 38, "1 eV": 27, "1.25 eV": 39, "1.5 eV": 35, "2 eV": 22, "3 eV": 16, "5 eV": 7.2}, "plasmonic_quality_−ε1/ε2_at_633_nm": 0.14, "colour_CIELAB": {"L*": 80, "a*": 2, "b*": 3, "C*": 3}, "sunlight_absorbed_by_an_opaque_piece_percent": 42, "daylight_through_a_10_nm_film_percent": 23, "width_of_hyperbolic_range_eV": 0.0, "absorption_of_a_small_sphere_in_water_um2_per_um3": {"400 to 700 nm": 13, "700 to 1350 nm": 3.1}, "mean_interband_ε2_from_800_to_2500_nm": 36}, "ground_state": {"method": "r²SCAN", "program": "dft", "energy_above_hull_meV_per_atom": 46, "magnetic_order": "none"}, "notes_on_the_results": {"notes": ["The free electrons' plasma energy is 3.22 eV (3.6 across c and 2.3 along c). The plasmon is given for light polarised across c, where the crystal conducts best. That polarisation's ε₁ first rises through zero at 0.40 eV, but with an ε₂ of 70 that is too damped to count as a plasmon. The lowest zero that is sharp, or has little loss, is the plasmon at 9.00 eV.", "Up to 8 eV, the mean ε₂ of the transitions between bands has local peaks of 44 at 0.6 eV, 39 at 1.2 eV and 4.2 at 7.1 eV. For light polarised across c, the ε₂ of the transitions between bands is already over 1 at 0.3 eV, the lowest energy that is looked at, so no onset is given. A clear window, in which it stays under 1 just above the plasmon, is looked for only where the plasmon lies under 5 eV.", "At 633 nm, by axis, ε is −10 + 24i across c and 11 + 20i along c. Depending on the polarisation, it reflects 65% across c and 49% along c, a contrast of 17 points by the unrounded values.", "The absorption of a small sphere of it in water has no strong, clear peak between 0.5 and 5 eV, but rises to 78 μm² per μm³ by 5 eV. The sphere's plasmon needs ε₁ near −3.5 and a small ε₂.", "From 1.45 eV to 3.56 eV, ε₁ is negative for one polarisation and positive for another. But to count as hyperbolic it has to be larger in size than ε₂ in both, and no such range is 0.05 eV wide. Within that stretch it comes nearest at 1.92 eV, where ε is −11 + 26i across c and 11 + 21i along c.", "The remaining notes are on the crystal's structure and ground state.", "Spin–orbit coupling takes the ground state's density of states at the Fermi level from 0.34 to 0.44 per eV per atom."]}, "run_times": {"this_property": ["r²SCAN single point with independent-particle optics (4 atoms, 800 k-points, 83 bands, k·p interpolation between the k-points): 41 s on 4 vCPUs (AMD EPYC)."]}}